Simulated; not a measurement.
{"formula": "BeSiAsP", "space_group": "Cc", "property": "point defect", "of": {"defect": "C on As's site"}, "method": {"name": "HSE06 supercell at one k-point, with the atoms held where r²SCAN left them after a search in PBEsol, and corrected for its size", "program": "VASP 6.6.1, with our DFT code for the band gap and the permittivities, and pydefect 0.10.1 for the correction", "known_error": "Only two deep acceptors' levels were checked, which were 0.06 and 0.13 eV deeper than measured."}, "notes": ["Charges from +1 to −1 were calculated, in a supercell of 48 atoms whose images lie 9.8 Å apart. There, at one mean-value k-point, away from Γ, VASP relaxed six defect structures with PBEsol, and then, with r²SCAN, the best at each charge that the defect held. A relaxation stops, often at its first step in the second functional, once it is predicted to gain under 4 meV more in the first or 8 meV in the second, and that gain is counted. One that runs out of steps may have up to 50 meV left. The size correction (after Kumagai and Oba) uses a static permittivity of 10.1 to 10.5 by axis.", "Only the nearest neighbours are listed, so longer bonds may be left out.", "A shallow level's depth isn't the hybrid's own, since the model takes its mass and permittivity from the study in r²SCAN.", "The remaining notes are on the crystal's structure and ground state.", "The gap in r²SCAN is typically 20 to 30% too narrow, by our tests."], "caution": "Some of these results are doubtful; see the notes after them.", "structure": {"cell": {"a": 7.39, "b": 7.39, "c": 6.372, "beta": 125.22}, "sites": [["Be", "4a", 0, 0.133, 0], ["Si", "4a", 0.0134, 0.3807, 0.4999], ["As", "4a", 0.1241, 0.1164, 0.7501], ["P", "4a", 0.1392, 0.3685, 0.2499]], "relaxed_in": "r²SCAN", "starting_structure": "a calculated one from the Open Quantum Materials Database"}, "values": {"host_band_gap_eV": 1.71, "stable_charges": [0, -1], "transition_levels": [{"charges": "0/-1", "above_valence_band_eV": 0.05, "below_conduction_band_eV": 1.66, "kind": "shallow acceptor"}]}, "ground_state": {"method": "r²SCAN", "program": "our DFT code", "energy_above_hull_meV_per_atom": 4, "magnetic_order": "none"}, "notes_on_the_results": {"notes": ["VASP then ran HSE06 on two of the defect's structures and on the perfect cell, with the atoms held. Those are the states that were stable in r²SCAN or might become so, and the hybrid hasn't tested any other charge. The valence-band top is the perfect cell's highest level, moved by r²SCAN's step from its k-point to the true top, and the gap of 1.7 eV is HSE06's by our DFT code.", "As the Fermi level rises through the gap, the defect's charge goes from 0 to −1. (0/−1) is shallow: no deeper state of its hole was found, and a hydrogen-like model with a calculated band mass of 0.36 free-electron masses binds it by roughly 0.047 eV. No positive state was found to be stable in the gap.", "Counting from the valence-band top, the study from r²SCAN's energies, in the same gap, has (0/−1) shallow, about 0.047 eV from the valence-band top by a hydrogen-like model.", "At a charge of −1, it has 2 Si at 1.89 Å and 2 Be at 1.89 Å, where As had 2 Be at 2.25 Å and 2 Si at 2.35 Å.", "In HSE06 some of the charge is in a band at a charge of 0, so that state is left out.", "These further numbers aren't settled. A state at a charge of 0 isn't counted, since some of the charge is in a band. If it is counted, then by HSE06's own states, at 0 and −1, (0/−1) lies 0.23 eV above the valence-band top. The energy of so spread a hole depends on the cell. At its one k-point, the perfect crystal's highest filled level lies 0.22 eV below the valence-band top, and the hole gains up to 0.15 eV by exchange with itself."]}, "run_times": {"this_property": ["Our DFT code, r²SCAN single point (8 atoms, 75 k-points): 9 s on 4 vCPUs (AMD EPYC).", "Our DFT code, HSE06 single point with band energies, 2 runs (8 atoms, 5×5×5 k-mesh): 47 s (bands at 1 k-point) and 58 s (bands at 2 k-points) on 16 vCPUs (AMD EPYC).", "Our DFT code, r²SCAN single point with band energies (8 atoms, 128 k-points, bands at 4 k-points): 12 s on 4 vCPUs (AMD EPYC).", "Our DFT code, r²SCAN DFPT Γ-point phonons, permittivity and Born charges with their ground state (8 atoms, 147 k-points, 686-point k-mesh for the density and further k-points of its own for the field's response): 75 s on 16 vCPUs (AMD EPYC).", "pydefect, finite-size charge corrections, 6 runs: 2 s each on 4 vCPUs, summing to 12 s.", "Its runs, timed or not, include those on the perfect crystal, and the semilocal search for the defect's structures."]}}